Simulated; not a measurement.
{"formula": "Ca5GeBr12", "space_group": "C2/m", "property": "Bader charges", "method": {"name": "r²SCAN+rVV10, with Bader's analysis of the density", "program": "our DFT code", "known_error": "In our tests on over 100 crystals, our DFT code's and VASP's mean charges of an element differed by 0.01 e in the median, and by about 0.3 e at most, in perchlorates, where our DFT code's match a calculation with all the electrons."}, "notes": ["Sites are numbered by element in the order of the structure's list, and are given only where an element's atoms differ by 0.05 e or more.", "A Bader charge is not an oxidation state: in a salt it's usually smaller, and in an alloy it also counts how the atoms share the space.", "Our own script averages the atoms' charges, and gives any maximum of the density on a bond between two like atoms of a non-metal or metalloid to those atoms.", "The remaining notes are on the crystal's structure and ground state.", "The gap of a halide in r²SCAN+rVV10 is typically 25 to 35% too narrow, by our tests."], "structure": {"cell": {"a": 7.259, "b": 12.573, "c": 12.726, "beta": 100.96}, "sites": [["Ca", "2a", 0, 0, 0], ["Ca", "4g", 0, 0.3334, 0], ["Ca", "4h", 0, 0.1667, 0.5], ["Ge", "2d", 0, 0.5, 0.5], ["Br", "4i", 0.2156, 0, 0.6239], ["Br", "4i", 0.375, 0, 0.1256], ["Br", "8j", 0.2041, 0.3372, 0.6239], ["Br", "8j", 0.1245, 0.1668, 0.8737]], "relaxed_in": "r²SCAN+rVV10", "starting_structure": "a calculated one from the Alexandria database"}, "values": {"mean_charges_e": {"Ca": 1.56, "Ge": 1.01, "Br": -0.73}, "charges_of_unlike_sites_e": {"Br1": -0.69, "Br2": -0.78, "Br3": -0.69, "Br4": -0.78}, "mean_basin_volumes_Å3": {"Ca": 13.7, "Ge": 17.8, "Br": 39.9}}, "ground_state": {"method": "r²SCAN+rVV10", "program": "our DFT code", "energy_above_hull_meV_per_atom": 3, "magnetic_order": "none"}, "run_times": {"this_property": ["Our DFT code, r²SCAN+rVV10 single point with Bader charges (18 atoms, 75 k-points): 20 s on 16 vCPUs (Intel Xeon)."]}}